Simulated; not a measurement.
{"material": "Ca on AlN(000-1)", "family": "contacts to nitride semiconductors", "design": {"semiconductor": "AlN", "face": "(000-1)", "contact": "Ca"}, "name": "Ca on AlN(000-1)", "semiconductor": "AlN", "semiconductor_face": "(000-1)", "contact": "Ca", "contact_structure": "fcc", "contact_space_group": "Fm-3m", "spin": "none, so any magnetic order is left out", "terminating_element": null, "segregated_element": null, "method": "Periodic cells of alternating semiconductor and contact, each with two interfaces and its own orientation of the contact, which takes the strain. The learned potential PET-MAD chose each cell's endings and arrangement. Our DFT code then relaxed all but the semiconductor's middle in r²SCAN (PAW, 480 eV). A barrier joins r²SCAN's Fermi level to the bulk's HSE06 band edges through the electrostatic potential in that middle, with spin–orbit coupling in the valence edge. It is the named face's, and the interface energy is the mean of that face's and the opposite one's. The interface energy is against the bulk semiconductor and the strained contact, whose strain energy is the learned potential's, at the chemical potentials given, which are in the middle of any range that is left free, and against the pure element for any added atoms. That with no reservoir has each cell at the potentials that favour it least, of those that the two crystals allow. A relaxation has settled once its forces are under 0.12 eV/Å and the next step promises under 0.03 eV, or once they are under 0.35 eV/Å and two steps have gained under 0.03 eV.", "check_against_measurements": {"summary": "This method failed its comparison with measurements on such contacts. Against published electron barriers of 13 contacts on GaN and AlN, it was 1.16 eV off (root mean square), though studies of n-type and p-type layers differ by more than that among themselves. Within one study, the difference between two contacts was 1.00 eV off, which is worse than the 0.42 eV of predicting none. AlGaN₂, BN, most compounds and interface energies are unchecked. That comparison came before the search was made to favour stoichiometric faces, and a rerun of most of its cases was still worse than predicting none. The calculated gaps of GaN and AlN are 3.15 and 5.61 eV, against a measured 3.43 (Liu et al., MRS Proceedings) and 6.02 (Physical Review B 82, 075208, 2010). So these values are this method's, and aren't known to be a real contact's.", "properties": {}}, "notes": ["on this polar face the barrier is rough, as the potential's slope in the semiconductor's middle is followed in a straight line to the face", "every interface is clean and at 0 K; the search lets the outer 3 to 4 Å of each crystal mix, which for a reactive metal can take up most or all of the contact, as that may be only 11 Å thick", "the search is short and can miss the lowest arrangement, and the barriers have no image lowering or band bending", "the k-mesh is shifted to leave out the zone's centre, so states at a band's very edge aren't sampled; a negative barrier means that the Fermi level lies in the band, and its size is rough", "VASP supplied the band edges' small steps from the k-mesh to the true extrema, and the spin–orbit shift", "in choosing the cells, any more or less N than a stoichiometric face has was priced at whichever end of the semiconductor's range of chemical potentials favours it least", "the search could add or remove outer atoms, so the element that meets the contact needn't be the one that usually ends this face"], "caution": "Some of these results are doubtful; see the notes after them.", "electron_barrier_eV": 2.05, "hole_barrier_eV": 3.56, "hse06_band_gap_eV": 5.61, "interface_energy_J_per_m2": 1.24, "interface_energy_with_no_reservoir_J_per_m2": 1.25, "values_are": "means over the cells", "cells_without_a_result": 0, "barrier_standard_error_eV": 0.16, "barrier_standard_error_is": "from the 0.27 eV by which such a contact's cells usually scatter", "chemical_potentials_against_the_elements_eV": {"Al": -1.63, "N": -1.63, "Ca": 0.0}, "cells": [{"contact_face": "(100)", "contact_strains_percent": [0.4, -3.4], "area_angstrom2": 75.2, "formula": "Al81Ca26N81", "electron_barrier_eV": 2.27, "hole_barrier_eV": 3.34, "interface_energy_J_per_m2": 1.22, "rough_electron_barrier_at_the_opposite_face_eV": 2.11, "k_mesh": [6, 2, 1], "largest_force_eV_per_angstrom": 0.176, "relaxation_settled": true, "thickest_mixed_layer_angstrom": 1.3, "contact_atoms": 26, "contact_atoms_over_3.6_angstrom_from_the_semiconductors": 14, "structure_from_the_learned_potential": {"lattice_angstrom": [[4.659, 2.69, 0.0], [-9.318, 10.759, 0.0], [1.904, -0.038, 36.883]], "species": ["Ca", "Ca", "Ca", "Ca", "Ca", "Ca", "Ca", "Ca", "Ca", "Al", "Ca", "Al", "Al", "Al", "Al", "Al", "Al", "Al", "Al", "N", "N", "N", "N", "N", "N", "N", "N", "N", "Al", "Al", "Al", "Al", "Al", "Al", "Al", "Al", "Al", "N", "N", "N", "N", "N", "N", "N", "N", "N", "Al", "Al", "Al", "Al", "Al", "Al", "Al", "Al", "Al", "N", "N", "N", "N", "N", "N", "N", "N", "N", "Al", "Al", "Al", "Al", "Al", "Al", "Al", "Al", "Al", "N", "N", "N", "N", "N", "N", "N", "N", "N", "Al", "Al", "Al", "Al", "Al", "Al", "Al", "Al", "Al", "N", "N", "N", "N", "N", "N", "N", "N", "N", "Al", "Al", "Al", "Al", "Al", "Al", "Al", "Al", "Al", "N", "N", "N", "N", "N", "N", "N", "N", "N", "Al", "Al", "Al", "Al", "Al", "Al", "Al", "Al", "Al", "N", "N", "N", "N", "N", "N", "N", "N", "N", "Al", "Al", "Al", "Al", "Al", "Al", "Al", "Al", "Al", "N", "N", "N", "N", "N", "N", "N", "N", "N", "Al", "Al", "Al", "Al", "Al", "Al", "Al", "Al", "Al", "N", "N", "N", "N", "N", "N", "N", "N", "N", "Ca", "Ca", "Ca", "Ca", "Ca", "Ca", "Ca", "Ca", "Ca", "Ca", "Ca", "Ca", "Ca", "Ca", "Ca", "Ca"], "cartesian_positions_angstrom": [[-7.015, 10.514, -15.849], [-4.05, 5.471, -15.904], [-0.326, 4.432, -15.878], [-3.222, 9.285, -15.71], [3.275, 3.43, -15.687], [-5.767, 8.17, -13.176], [-1.552, 6.652, -13.014], [-4.617, 11.731, -12.905], [-2.577, 3.29, -12.891], [-3.145, 9.06, -12.342], [1.508, 2.663, -10.947], [-3.14, 5.391, -10.342], [-0.07, 5.405, -10.369], [-6.238, 10.663, -10.332], [-1.598, 8.197, -10.229], [-3.05, 10.679, -10.216], [-4.533, 8.102, -10.183], [-4.636, 13.403, -9.686], [-1.574, 2.728, -9.61], [-1.596, 6.356, -9.756], [-6.162, 8.908, -9.68], [-4.658, 11.574, -9.722], [-4.648, 6.298, -9.673], [3.173, 3.621, -9.666], [1.486, 6.3, -9.682], [-7.705, 11.523, -9.646], [-0.084, 3.709, -9.647], [-3.083, 8.99, -9.431], [-1.567, 6.3, -7.798], [-7.699, 11.665, -7.77], [-6.201, 8.945, -7.744], [0.055, 3.649, -7.772], [-4.664, 6.293, -7.744], [-4.642, 11.554, -7.725], [3.058, 3.545, -7.734], [1.464, 6.346, -7.725], [-3.09, 8.953, -7.599], [-1.577, 2.708, -7.318], [-4.654, 13.413, -7.298], [-3.103, 5.416, -7.181], [-6.199, 10.734, -7.157], [-0.027, 5.408, -7.165], [1.536, 2.677, -7.16], [-1.52, 8.054, -7.14], [-4.671, 8.061, -7.13], [-3.085, 10.766, -7.126], [-6.209, 10.749, -5.25], [-4.664, 8.061, -5.232], [-3.096, 10.767, -5.227], [-3.101, 5.394, -5.26], [-1.535, 8.059, -5.24], [-1.559, 2.699, -5.3], [-0.012, 5.388, -5.258], [0.005, -0.009, -5.293], [1.543, 2.684, -5.256], [1.544, 0.889, -4.706], [-6.208, 8.969, -4.67], [-4.664, 11.666, -4.697], [-4.651, 6.271, -4.675], [-3.1, 8.964, -4.693], [-3.101, 3.584, -4.714], [-1.553, 6.271, -4.674], [3.112, 3.591, -4.738], [-0.012, 3.583, -4.71], [1.553, 0.897, -2.781], [-6.212, 8.966, -2.781], [-4.659, 11.656, -2.781], [-4.659, 6.276, -2.781], [-3.106, 8.966, -2.781], [-3.106, 3.586, -2.781], [-1.553, 6.276, -2.781], [3.106, 3.586, -2.781], [0.0, 3.586, -2.781], [-6.212, 10.759, -2.193], [-4.659, 8.069, -2.193], [-3.106, 10.759, -2.193], [-3.106, 5.38, -2.193], [-1.553, 8.069, -2.193], [-1.553, 2.69, -2.193], [0.0, 5.38, -2.193], [0.0, 0.0, -2.193], [1.553, 2.69, -2.193], [-6.212, 10.759, -0.294], [-4.659, 8.069, -0.294], [-3.106, 10.759, -0.294], [-3.106, 5.38, -0.294], [-1.553, 8.069, -0.294], [-1.553, 2.69, -0.294], [0.0, 5.38, -0.294], [0.0, 0.0, -0.294], [1.553, 2.69, -0.294], [1.553, 0.897, 0.294], [-6.212, 8.966, 0.294], [-4.659, 11.656, 0.294], [-4.659, 6.276, 0.294], [-3.106, 8.966, 0.294], [-3.106, 3.586, 0.294], [-1.553, 6.276, 0.294], [3.106, 3.586, 0.294], [0.0, 3.586, 0.294], [1.553, 0.897, 2.193], [-6.212, 8.966, 2.193], [-4.659, 11.656, 2.193], [-4.659, 6.276, 2.193], [-3.106, 8.966, 2.193], [-3.106, 3.586, 2.193], [-1.553, 6.276, 2.193], [3.106, 3.586, 2.193], [0.0, 3.586, 2.193], [-6.212, 10.759, 2.781], [-4.659, 8.069, 2.781], [-3.106, 10.759, 2.781], [-3.106, 5.38, 2.781], [-1.553, 8.069, 2.781], [-1.553, 2.69, 2.781], [0.0, 5.38, 2.781], [0.0, 0.0, 2.781], [1.553, 2.69, 2.781], [-6.213, 10.76, 4.669], [-4.661, 8.069, 4.673], [-3.107, 10.756, 4.673], [-3.103, 5.38, 4.672], [-1.552, 8.067, 4.669], [-1.549, 2.691, 4.676], [0.004, 5.38, 4.674], [0.002, 0.002, 4.672], [1.555, 2.692, 4.674], [1.553, 0.902, 5.284], [-6.216, 8.97, 5.274], [-4.663, 11.658, 5.272], [-4.658, 6.27, 5.273], [-3.105, 8.958, 5.274], [-3.104, 3.586, 5.287], [-1.548, 6.273, 5.285], [3.107, 3.588, 5.286], [0.003, 3.588, 5.293], [-4.665, 11.654, 7.152], [-4.664, 6.271, 7.154], [-3.114, 8.951, 7.159], [-6.227, 8.966, 7.159], [3.116, 3.584, 7.17], [-3.103, 3.595, 7.17], [-1.541, 6.28, 7.17], [1.563, 0.905, 7.168], [0.004, 3.589, 7.181], [-3.125, 10.748, 7.74], [-4.678, 8.057, 7.742], [-9.301, 10.76, 7.777], [-3.096, 5.393, 7.778], [-1.557, 2.687, 7.786], [-6.213, 10.765, 7.785], [-1.549, 8.064, 7.787], [1.561, 2.699, 7.803], [0.012, 5.381, 7.804], [-3.147, 10.697, 9.612], [-4.734, 8.064, 9.616], [-9.253, 10.731, 9.645], [-3.098, 5.447, 9.646], [-1.586, 2.67, 9.651], [-6.192, 10.717, 9.672], [1.584, 2.736, 9.68], [0.056, 5.381, 9.682], [-1.579, 8.107, 9.673], [-6.271, 8.934, 10.256], [-3.163, 8.932, 10.258], [-0.028, 3.569, 10.365], [-3.093, 3.653, 10.364], [3.17, 3.563, 10.364], [-4.646, 11.655, 10.358], [-4.653, 6.285, 10.36], [1.58, 0.926, 10.397], [-1.516, 6.284, 10.402], [-0.013, 1.793, 11.987], [-1.558, 4.466, 11.993], [-0.094, 7.306, 12.066], [-6.142, 12.394, 12.066], [-3.68, 7.859, 12.235], [-7.456, 8.989, 12.237], [1.524, 4.446, 15.024], [-5.018, 10.299, 15.378], [-1.339, 9.311, 15.376], [0.634, 0.562, 15.416], [-2.279, 5.62, 15.454], [2.886, 2.03, 18.192], [-7.372, 9.018, 18.276], [0.122, 6.842, 18.196], [-0.795, 3.065, 18.096], [-3.648, 7.945, 18.309]]}, "structure_relaxed_in_r2scan": {"lattice_angstrom": [[4.659, 2.69, 0.0], [-9.318, 10.759, 0.0], [1.788, 0.001, 36.994]], "species": ["Ca", "Ca", "Ca", "Ca", "Ca", "Ca", "Ca", "Ca", "Ca", "Al", "Ca", "Al", "Al", "Al", "Al", "Al", "Al", "Al", "Al", "N", "N", "N", "N", "N", "N", "N", "N", "N", "Al", "Al", "Al", "Al", "Al", "Al", "Al", "Al", "Al", "N", "N", "N", "N", "N", "N", "N", "N", "N", "Al", "Al", "Al", "Al", "Al", "Al", "Al", "Al", "Al", "N", "N", "N", "N", "N", "N", "N", "N", "N", "Al", "Al", "Al", "Al", "Al", "Al", "Al", "Al", "Al", "N", "N", "N", "N", "N", "N", "N", "N", "N", "Al", "Al", "Al", "Al", "Al", "Al", "Al", "Al", "Al", "N", "N", "N", "N", "N", "N", "N", "N", "N", "Al", "Al", "Al", "Al", "Al", "Al", "Al", "Al", "Al", "N", "N", "N", "N", "N", "N", "N", "N", "N", "Al", "Al", "Al", "Al", "Al", "Al", "Al", "Al", "Al", "N", "N", "N", "N", "N", "N", "N", "N", "N", "Al", "Al", "Al", "Al", "Al", "Al", "Al", "Al", "Al", "N", "N", "N", "N", "N", "N", "N", "N", "N", "Al", "Al", "Al", "Al", "Al", "Al", "Al", "Al", "Al", "N", "N", "N", "N", "N", "N", "N", "N", "N", "Ca", "Ca", "Ca", "Ca", "Ca", "Ca", "Ca", "Ca", "Ca", "Ca", "Ca", "Ca", "Ca", "Ca", "Ca", "Ca"], "cartesian_positions_angstrom": [[-6.956, 10.527, -15.917], [-4.011, 5.462, -15.991], [-0.253, 4.483, -15.965], [-3.193, 9.314, -15.838], [3.38, 3.522, -15.879], [-5.699, 8.037, -13.271], [-1.538, 6.68, -13.098], [-4.56, 11.767, -13.031], [-2.579, 3.274, -13.019], [-3.174, 9.05, -12.336], [1.504, 2.643, -10.999], [-3.153, 5.399, -10.418], [-0.065, 5.405, -10.366], [-6.217, 10.653, -10.329], [-1.597, 8.174, -10.258], [-3.06, 10.699, -10.256], [-4.584, 8.09, -10.221], [-4.64, 13.419, -9.896], [-1.565, 2.722, -9.744], [-1.6, 6.341, -9.752], [-6.184, 8.909, -9.642], [-4.657, 11.591, -9.708], [-4.656, 6.288, -9.669], [3.17, 3.617, -9.652], [1.497, 6.3, -9.692], [-7.708, 11.522, -9.662], [-0.074, 3.697, -9.655], [-3.106, 8.985, -9.498], [-1.57, 6.294, -7.818], [-7.724, 11.66, -7.799], [-6.206, 8.951, -7.746], [0.045, 3.63, -7.792], [-4.663, 6.287, -7.768], [-4.649, 11.596, -7.751], [3.078, 3.548, -7.757], [1.489, 6.328, -7.756], [-3.101, 8.962, -7.661], [-1.57, 2.702, -7.265], [-4.653, 13.426, -7.232], [-3.105, 5.404, -7.174], [-6.202, 10.747, -7.156], [-0.022, 5.403, -7.171], [1.542, 2.679, -7.164], [-1.535, 8.059, -7.148], [-4.666, 8.061, -7.129], [-3.099, 10.767, -7.128], [-6.212, 10.757, -5.263], [-4.664, 8.063, -5.246], [-3.104, 10.766, -5.243], [-3.103, 5.388, -5.272], [-1.541, 8.061, -5.259], [-1.558, 2.695, -5.306], [-0.01, 5.387, -5.274], [0.002, -0.005, -5.292], [1.546, 2.685, -5.271], [1.546, 0.893, -4.688], [-6.21, 8.971, -4.666], [-4.663, 11.663, -4.679], [-4.654, 6.271, -4.669], [-3.102, 8.965, -4.679], [-3.104, 3.584, -4.698], [-1.554, 6.273, -4.671], [3.107, 3.592, -4.709], [-0.009, 3.586, -4.697], [1.553, 0.897, -2.781], [-6.212, 8.966, -2.781], [-4.659, 11.656, -2.781], [-4.659, 6.276, -2.781], [-3.106, 8.966, -2.781], [-3.106, 3.586, -2.781], [-1.553, 6.276, -2.781], [3.106, 3.586, -2.781], [0.0, 3.586, -2.781], [-6.212, 10.759, -2.193], [-4.659, 8.069, -2.193], [-3.106, 10.759, -2.193], [-3.106, 5.38, -2.193], [-1.553, 8.069, -2.193], [-1.553, 2.69, -2.193], [0.0, 5.38, -2.193], [0.0, 0.0, -2.193], [1.553, 2.69, -2.193], [-6.212, 10.759, -0.294], [-4.659, 8.069, -0.294], [-3.106, 10.759, -0.294], [-3.106, 5.38, -0.294], [-1.553, 8.069, -0.294], [-1.553, 2.69, -0.294], [0.0, 5.38, -0.294], [0.0, 0.0, -0.294], [1.553, 2.69, -0.294], [1.553, 0.897, 0.294], [-6.212, 8.966, 0.294], [-4.659, 11.656, 0.294], [-4.659, 6.276, 0.294], [-3.106, 8.966, 0.294], [-3.106, 3.586, 0.294], [-1.553, 6.276, 0.294], [3.106, 3.586, 0.294], [0.0, 3.586, 0.294], [1.553, 0.897, 2.193], [-6.212, 8.966, 2.193], [-4.659, 11.656, 2.193], [-4.659, 6.276, 2.193], [-3.106, 8.966, 2.193], [-3.106, 3.586, 2.193], [-1.553, 6.276, 2.193], [3.106, 3.586, 2.193], [0.0, 3.586, 2.193], [-6.212, 10.759, 2.781], [-4.659, 8.069, 2.781], [-3.106, 10.759, 2.781], [-3.106, 5.38, 2.781], [-1.553, 8.069, 2.781], [-1.553, 2.69, 2.781], [0.0, 5.38, 2.781], [0.0, 0.0, 2.781], [1.553, 2.69, 2.781], [-6.214, 10.76, 4.678], [-4.662, 8.068, 4.682], [-3.108, 10.757, 4.682], [-3.103, 5.38, 4.681], [-1.553, 8.066, 4.678], [-1.55, 2.692, 4.685], [0.004, 5.38, 4.682], [0.002, 0.002, 4.68], [1.555, 2.693, 4.682], [1.553, 0.904, 5.274], [-6.216, 8.97, 5.265], [-4.664, 11.66, 5.263], [-4.658, 6.27, 5.264], [-3.105, 8.96, 5.265], [-3.104, 3.587, 5.28], [-1.547, 6.272, 5.275], [3.108, 3.588, 5.279], [0.003, 3.588, 5.285], [-4.664, 11.654, 7.16], [-4.663, 6.272, 7.162], [-3.113, 8.952, 7.168], [-6.227, 8.966, 7.168], [3.116, 3.585, 7.179], [-3.102, 3.595, 7.18], [-1.54, 6.28, 7.176], [1.562, 0.906, 7.175], [0.006, 3.591, 7.189], [-3.124, 10.748, 7.725], [-4.677, 8.058, 7.726], [-9.301, 10.76, 7.761], [-3.096, 5.393, 7.763], [-1.554, 2.689, 7.77], [-6.214, 10.765, 7.763], [-1.548, 8.064, 7.766], [1.561, 2.699, 7.788], [0.012, 5.382, 7.791], [-3.148, 10.702, 9.619], [-4.729, 8.062, 9.621], [-9.255, 10.728, 9.653], [-3.101, 5.447, 9.656], [-1.584, 2.672, 9.657], [-6.197, 10.718, 9.67], [1.588, 2.732, 9.691], [0.054, 5.388, 9.694], [-1.58, 8.104, 9.673], [-6.269, 8.935, 10.226], [-3.161, 8.932, 10.227], [-0.029, 3.57, 10.328], [-3.09, 3.655, 10.328], [3.174, 3.565, 10.324], [-4.649, 11.648, 10.318], [-4.658, 6.288, 10.321], [1.584, 0.928, 10.354], [-1.512, 6.287, 10.361], [-0.012, 1.778, 12.007], [-1.57, 4.474, 12.014], [-0.145, 7.371, 12.119], [-6.112, 12.322, 12.111], [-3.707, 7.941, 12.288], [-7.39, 8.93, 12.292], [1.459, 4.435, 15.033], [-5.044, 10.272, 15.373], [-1.361, 9.342, 15.403], [0.626, 0.565, 15.39], [-2.3, 5.623, 15.429], [2.86, 2.007, 18.211], [-7.358, 9.016, 18.297], [0.117, 6.845, 18.183], [-0.784, 3.074, 18.144], [-3.698, 7.908, 18.36]]}}, {"contact_face": "(110)", "contact_strains_percent": [5.2, -3.4], "area_angstrom2": 66.8, "formula": "Al72Ca20N72", "electron_barrier_eV": 1.95, "hole_barrier_eV": 3.65, "interface_energy_J_per_m2": 1.3, "rough_electron_barrier_at_the_opposite_face_eV": 1.86, "k_mesh": [6, 2, 1], "largest_force_eV_per_angstrom": 0.265, "relaxation_settled": true, "thickest_mixed_layer_angstrom": 1.5, "contact_atoms": 20, "contact_atoms_over_3.6_angstrom_from_the_semiconductors": 8, "structure_from_the_learned_potential": {"lattice_angstrom": [[4.659, 2.69, 0.0], [-6.212, 10.759, 0.0], [1.431, 0.262, 34.944]], "species": ["Ca", "Ca", "Ca", "Al", "Ca", "Ca", "Al", "Al", "Al", "Al", "Al", "Al", "N", "N", "N", "N", "N", "N", "N", "N", "Al", "Al", "Al", "Al", "Al", "Al", "Al", "Al", "Al", "N", "N", "N", "N", "N", "N", "N", "N", "Al", "Al", "Al", "Al", "Al", "Al", "Al", "Al", "N", "N", "N", "N", "N", "N", "N", "N", "Al", "Al", "Al", "Al", "Al", "Al", "Al", "Al", "N", "N", "N", "N", "N", "N", "N", "N", "Al", "Al", "Al", "Al", "Al", "Al", "Al", "Al", "N", "N", "N", "N", "N", "N", "N", "N", "Al", "Al", "Al", "Al", "Al", "Al", "Al", "Al", "N", "N", "N", "N", "N", "N", "N", "N", "Al", "Al", "Al", "Al", "Al", "Al", "Al", "Al", "N", "N", "N", "N", "N", "N", "N", "N", "Al", "Al", "Al", "Al", "Al", "Al", "Al", "Al", "N", "N", "N", "N", "N", "N", "N", "N", "Al", "Al", "Al", "Al", "Al", "Al", "Al", "Al", "N", "N", "N", "N", "N", "N", "N", "N", "Ca", "Ca", "Ca", "Ca", "Ca", "Ca", "Ca", "Ca", "Ca", "Ca", "Ca", "Ca", "Ca", "Ca", "Ca"], "cartesian_positions_angstrom": [[-1.955, 7.894, -13.775], [-4.306, 11.58, -13.436], [0.078, 3.917, -13.179], [3.334, 3.539, -12.502], [-0.892, 11.206, -12.253], [1.512, 8.065, -10.99], [-3.174, 10.712, -10.343], [1.66, 2.702, -10.309], [3.141, 5.248, -10.281], [-1.587, 8.122, -10.25], [-0.025, 0.075, -10.228], [0.022, 5.365, -9.733], [0.026, 3.524, -9.753], [1.638, 6.143, -9.709], [-1.578, 11.685, -9.718], [1.555, 0.916, -9.672], [-1.48, 6.361, -9.682], [-0.102, 9.022, -9.643], [-3.104, 9.003, -9.556], [3.122, 3.549, -9.499], [-4.663, 8.089, -9.412], [1.636, 6.289, -7.812], [-1.607, 6.294, -7.796], [0.018, 3.512, -7.749], [1.541, 0.91, -7.754], [0.001, 8.84, -7.758], [-1.654, 11.735, -7.708], [3.096, 3.593, -7.657], [-3.023, 9.031, -7.65], [-0.019, 10.766, -7.335], [0.011, 5.367, -7.326], [1.564, 8.048, -7.173], [-1.535, 2.697, -7.141], [1.552, 2.673, -7.138], [-3.126, 10.797, -7.134], [0.011, 0.023, -7.134], [-1.553, 8.046, -7.128], [-4.667, 8.063, -5.287], [-3.115, 10.775, -5.227], [1.562, 8.058, -5.264], [-1.545, 8.053, -5.235], [3.106, 5.389, -5.242], [0.005, 5.377, -5.309], [0.007, 0.012, -5.23], [1.548, 2.69, -5.235], [-1.543, 11.652, -4.704], [1.553, 0.901, -4.668], [0.006, 8.973, -4.711], [-3.117, 8.96, -4.72], [1.54, 6.271, -4.702], [-1.543, 6.26, -4.702], [3.106, 3.589, -4.687], [-0.001, 3.6, -4.698], [-1.553, 11.656, -2.781], [1.553, 0.897, -2.781], [0.0, 8.966, -2.781], [-3.106, 8.966, -2.781], [1.553, 6.276, -2.781], [-1.553, 6.276, -2.781], [3.106, 3.586, -2.781], [0.0, 3.586, -2.781], [-4.659, 8.069, -2.193], [-3.106, 10.759, -2.193], [1.553, 8.069, -2.193], [-1.553, 8.069, -2.193], [3.106, 5.38, -2.193], [0.0, 5.38, -2.193], [0.0, 0.0, -2.193], [1.553, 2.69, -2.193], [-4.659, 8.069, -0.294], [-3.106, 10.759, -0.294], [1.553, 8.069, -0.294], [-1.553, 8.069, -0.294], [3.106, 5.38, -0.294], [0.0, 5.38, -0.294], [0.0, 0.0, -0.294], [1.553, 2.69, -0.294], [-1.553, 11.656, 0.294], [1.553, 0.897, 0.294], [0.0, 8.966, 0.294], [-3.106, 8.966, 0.294], [1.553, 6.276, 0.294], [-1.553, 6.276, 0.294], [3.106, 3.586, 0.294], [0.0, 3.586, 0.294], [-1.553, 11.656, 2.193], [1.553, 0.897, 2.193], [0.0, 8.966, 2.193], [-3.106, 8.966, 2.193], [1.553, 6.276, 2.193], [-1.553, 6.276, 2.193], [3.106, 3.586, 2.193], [0.0, 3.586, 2.193], [-4.659, 8.069, 2.781], [-3.106, 10.759, 2.781], [1.553, 8.069, 2.781], [-1.553, 8.069, 2.781], [3.106, 5.38, 2.781], [0.0, 5.38, 2.781], [0.0, 0.0, 2.781], [1.553, 2.69, 2.781], [-4.654, 8.071, 4.676], [-3.101, 10.758, 4.675], [1.552, 8.075, 4.669], [-1.55, 8.073, 4.675], [3.103, 5.378, 4.669], [-0.005, 5.381, 4.667], [0.004, -0.005, 4.669], [1.552, 2.684, 4.667], [-1.548, 11.652, 5.298], [1.557, 0.887, 5.286], [-0.0, 8.971, 5.299], [-3.103, 8.966, 5.3], [1.545, 6.284, 5.265], [-1.559, 6.284, 5.288], [3.109, 3.576, 5.264], [-0.001, 3.586, 5.267], [1.534, 6.281, 7.138], [3.1, 3.568, 7.138], [-0.008, 3.583, 7.144], [-1.557, 6.283, 7.171], [-4.655, 11.649, 7.17], [-1.542, 11.659, 7.183], [0.009, 8.973, 7.184], [-3.092, 8.973, 7.186], [3.082, 5.366, 7.704], [-0.01, 5.379, 7.757], [1.547, 2.681, 7.755], [-3.104, 5.378, 7.802], [-0.0, 0.001, 7.798], [-3.091, 10.763, 7.816], [-1.542, 8.079, 7.818], [-4.643, 8.078, 7.826], [3.039, 5.339, 9.55], [-0.016, 5.324, 9.632], [1.494, 2.701, 9.629], [-0.033, 0.056, 9.674], [-3.071, 5.322, 9.678], [-3.081, 10.806, 9.688], [-1.499, 8.066, 9.691], [-4.616, 8.092, 9.694], [-0.073, 3.545, 10.222], [1.54, 6.232, 10.329], [3.059, 3.594, 10.321], [1.567, 0.916, 10.367], [-1.526, 6.278, 10.374], [0.037, 8.98, 10.427], [-1.523, 11.68, 10.424], [-3.07, 8.987, 10.452], [-4.845, 10.082, 12.076], [-3.01, 6.894, 12.087], [-1.085, 2.979, 12.182], [-1.567, 9.854, 12.177], [2.601, 2.343, 12.267], [0.217, 6.45, 12.279], [-1.852, 4.895, 15.399], [-3.905, 8.524, 15.345], [0.203, 1.306, 15.368], [-0.518, 8.017, 17.2], [-2.658, 11.668, 17.262], [1.493, 4.464, 17.445], [-3.905, 8.51, 19.068], [0.162, 1.302, 19.287], [-1.83, 4.947, 19.422]]}, "structure_relaxed_in_r2scan": {"lattice_angstrom": [[4.659, 2.69, 0.0], [-6.212, 10.759, 0.0], [1.477, 0.069, 34.832]], "species": ["Ca", "Ca", "Ca", "Al", "Ca", "Ca", "Al", "Al", "Al", "Al", "Al", "Al", "N", "N", "N", "N", "N", "N", "N", "N", "Al", "Al", "Al", "Al", "Al", "Al", "Al", "Al", "Al", "N", "N", "N", "N", "N", "N", "N", "N", "Al", "Al", "Al", "Al", "Al", "Al", "Al", "Al", "N", "N", "N", "N", "N", "N", "N", "N", "Al", "Al", "Al", "Al", "Al", "Al", "Al", "Al", "N", "N", "N", "N", "N", "N", "N", "N", "Al", "Al", "Al", "Al", "Al", "Al", "Al", "Al", "N", "N", "N", "N", "N", "N", "N", "N", "Al", "Al", "Al", "Al", "Al", "Al", "Al", "Al", "N", "N", "N", "N", "N", "N", "N", "N", "Al", "Al", "Al", "Al", "Al", "Al", "Al", "Al", "N", "N", "N", "N", "N", "N", "N", "N", "Al", "Al", "Al", "Al", "Al", "Al", "Al", "Al", "N", "N", "N", "N", "N", "N", "N", "N", "Al", "Al", "Al", "Al", "Al", "Al", "Al", "Al", "N", "N", "N", "N", "N", "N", "N", "N", "Ca", "Ca", "Ca", "Ca", "Ca", "Ca", "Ca", "Ca", "Ca", "Ca", "Ca", "Ca", "Ca", "Ca", "Ca"], "cartesian_positions_angstrom": [[-2.044, 8.051, -13.786], [-4.361, 11.671, -13.497], [0.101, 4.024, -13.307], [3.326, 3.578, -12.537], [-0.974, 11.292, -12.398], [1.525, 8.068, -10.999], [-3.192, 10.721, -10.38], [1.63, 2.69, -10.333], [3.136, 5.259, -10.299], [-1.581, 8.108, -10.27], [-0.015, 0.064, -10.296], [0.009, 5.376, -9.96], [0.016, 3.53, -9.714], [1.627, 6.141, -9.703], [-1.584, 11.676, -9.722], [1.549, 0.915, -9.653], [-1.487, 6.357, -9.652], [-0.095, 8.996, -9.631], [-3.098, 9.004, -9.567], [3.122, 3.539, -9.546], [-4.655, 8.076, -9.521], [1.597, 6.271, -7.828], [-1.578, 6.271, -7.796], [0.009, 3.555, -7.77], [1.537, 0.913, -7.767], [0.003, 8.846, -7.772], [-1.641, 11.723, -7.753], [3.096, 3.595, -7.702], [-3.032, 9.021, -7.684], [-0.016, 10.762, -7.308], [0.01, 5.371, -7.216], [1.564, 8.043, -7.166], [-1.54, 2.698, -7.15], [1.547, 2.686, -7.143], [-3.122, 10.794, -7.134], [0.004, 0.015, -7.137], [-1.556, 8.045, -7.123], [-4.667, 8.063, -5.312], [-3.113, 10.773, -5.245], [1.562, 8.057, -5.276], [-1.548, 8.054, -5.247], [3.106, 5.388, -5.263], [0.006, 5.377, -5.303], [0.001, 0.009, -5.25], [1.546, 2.694, -5.255], [-1.543, 11.652, -4.69], [1.551, 0.901, -4.664], [0.005, 8.973, -4.695], [-3.119, 8.961, -4.702], [1.547, 6.273, -4.679], [-1.546, 6.265, -4.679], [3.104, 3.589, -4.674], [-0.002, 3.595, -4.678], [-1.553, 11.656, -2.781], [1.553, 0.897, -2.781], [0.0, 8.966, -2.781], [-3.106, 8.966, -2.781], [1.553, 6.276, -2.781], [-1.553, 6.276, -2.781], [3.106, 3.586, -2.781], [0.0, 3.586, -2.781], [-4.659, 8.069, -2.193], [-3.106, 10.759, -2.193], [1.553, 8.069, -2.193], [-1.553, 8.069, -2.193], [3.106, 5.38, -2.193], [0.0, 5.38, -2.193], [0.0, 0.0, -2.193], [1.553, 2.69, -2.193], [-4.659, 8.069, -0.294], [-3.106, 10.759, -0.294], [1.553, 8.069, -0.294], [-1.553, 8.069, -0.294], [3.106, 5.38, -0.294], [0.0, 5.38, -0.294], [0.0, 0.0, -0.294], [1.553, 2.69, -0.294], [-1.553, 11.656, 0.294], [1.553, 0.897, 0.294], [0.0, 8.966, 0.294], [-3.106, 8.966, 0.294], [1.553, 6.276, 0.294], [-1.553, 6.276, 0.294], [3.106, 3.586, 0.294], [0.0, 3.586, 0.294], [-1.553, 11.656, 2.193], [1.553, 0.897, 2.193], [0.0, 8.966, 2.193], [-3.106, 8.966, 2.193], [1.553, 6.276, 2.193], [-1.553, 6.276, 2.193], [3.106, 3.586, 2.193], [0.0, 3.586, 2.193], [-4.659, 8.069, 2.781], [-3.106, 10.759, 2.781], [1.553, 8.069, 2.781], [-1.553, 8.069, 2.781], [3.106, 5.38, 2.781], [0.0, 5.38, 2.781], [0.0, 0.0, 2.781], [1.553, 2.69, 2.781], [-4.654, 8.071, 4.685], [-3.101, 10.758, 4.684], [1.551, 8.076, 4.678], [-1.551, 8.073, 4.684], [3.103, 5.378, 4.678], [-0.007, 5.38, 4.677], [0.005, -0.005, 4.678], [1.551, 2.683, 4.677], [-1.547, 11.653, 5.284], [1.557, 0.888, 5.273], [0.001, 8.972, 5.285], [-3.102, 8.967, 5.286], [1.545, 6.284, 5.25], [-1.558, 6.284, 5.275], [3.109, 3.576, 5.25], [-0.001, 3.586, 5.254], [1.533, 6.28, 7.14], [3.099, 3.567, 7.139], [-0.01, 3.581, 7.151], [-1.556, 6.286, 7.176], [-4.652, 11.646, 7.174], [-1.538, 11.657, 7.186], [0.009, 8.976, 7.188], [-3.089, 8.974, 7.19], [3.079, 5.364, 7.678], [-0.01, 5.379, 7.725], [1.547, 2.681, 7.721], [-3.104, 5.377, 7.767], [-0.001, 0.001, 7.763], [-3.088, 10.763, 7.786], [-1.54, 8.081, 7.789], [-4.639, 8.079, 7.8], [3.034, 5.337, 9.545], [-0.02, 5.332, 9.623], [1.501, 2.693, 9.618], [-0.032, 0.049, 9.661], [-3.078, 5.326, 9.666], [-3.073, 10.803, 9.685], [-1.497, 8.073, 9.689], [-4.613, 8.094, 9.698], [-0.07, 3.545, 10.158], [1.532, 6.234, 10.276], [3.058, 3.587, 10.268], [1.569, 0.911, 10.301], [-1.53, 6.279, 10.311], [0.043, 8.983, 10.37], [-1.516, 11.682, 10.367], [-3.055, 8.995, 10.387], [-4.884, 10.11, 12.073], [-3.005, 6.851, 12.083], [-1.033, 2.999, 12.181], [-1.596, 9.839, 12.255], [2.565, 2.41, 12.315], [0.265, 6.388, 12.329], [-1.836, 4.945, 15.327], [-3.939, 8.512, 15.183], [0.2, 1.328, 15.262], [-0.598, 8.03, 16.876], [-2.643, 11.614, 16.997], [1.468, 4.49, 17.228], [-3.961, 8.465, 18.811], [0.123, 1.251, 19.116], [-1.913, 4.905, 19.152]]}}, {"contact_face": "(111)", "contact_strains_percent": [4.4, 4.4], "area_angstrom2": 58.5, "formula": "Al63Ca22N63", "electron_barrier_eV": 1.92, "hole_barrier_eV": 3.69, "interface_energy_J_per_m2": 1.21, "rough_electron_barrier_at_the_opposite_face_eV": 3.02, "k_mesh": [4, 4, 1], "largest_force_eV_per_angstrom": 0.211, "relaxation_settled": true, "thickest_mixed_layer_angstrom": 1.6, "contact_atoms": 22, "contact_atoms_over_3.6_angstrom_from_the_semiconductors": 12, "structure_from_the_learned_potential": {"lattice_angstrom": [[6.212, 5.38, 0.0], [-7.765, 2.69, 0.0], [-3.882, -0.719, 38.235]], "species": ["Ca", "Ca", "Ca", "Ca", "Al", "Ca", "Al", "Al", "Al", "Al", "Al", "Al", "N", "N", "N", "N", "N", "N", "N", "Al", "Al", "Al", "Al", "Al", "Al", "Al", "N", "N", "N", "N", "N", "N", "N", "Al", "Al", "Al", "Al", "Al", "Al", "Al", "N", "N", "N", "N", "N", "N", "N", "Al", "Al", "Al", "Al", "Al", "Al", "Al", "N", "N", "N", "N", "N", "N", "N", "Al", "Al", "Al", "Al", "Al", "Al", "Al", "N", "N", "N", "N", "N", "N", "N", "Al", "Al", "Al", "Al", "Al", "Al", "Al", "N", "N", "N", "N", "N", "N", "N", "Al", "Al", "Al", "Al", "Al", "Al", "Al", "N", "N", "N", "N", "N", "N", "N", "Al", "Al", "Al", "Al", "Al", "Al", "Al", "N", "N", "N", "N", "N", "N", "N", "Al", "Al", "Al", "Al", "Al", "Al", "Al", "N", "N", "N", "N", "N", "N", "N", "Ca", "Ca", "Ca", "Ca", "Ca", "Ca", "Ca", "Ca", "Ca", "Ca", "Ca", "Ca", "Ca", "Ca", "Ca", "Ca", "Ca"], "cartesian_positions_angstrom": [[-6.349, 3.3, -13.469], [-0.638, 3.902, -13.508], [2.337, 6.337, -13.184], [-3.026, 6.615, -13.235], [-3.447, 3.771, -12.444], [1.646, 2.722, -10.843], [6.184, 5.383, -10.287], [-1.677, 2.737, -10.237], [3.202, 5.342, -10.239], [-4.638, 2.687, -10.222], [-0.006, 5.418, -9.746], [-3.093, 5.303, -10.168], [-0.151, 3.634, -9.745], [1.623, 6.252, -9.712], [-1.591, 6.301, -9.676], [-6.222, 3.429, -9.694], [-1.536, 0.958, -9.682], [3.261, 3.639, -9.611], [-3.154, 3.562, -9.49], [-0.006, 3.514, -7.815], [-6.212, 3.577, -7.815], [3.107, 3.581, -7.763], [-1.615, 6.315, -7.718], [-1.549, 0.906, -7.747], [1.616, 6.307, -7.719], [-3.111, 3.587, -7.634], [0.005, 5.378, -7.326], [1.552, 2.677, -7.203], [-0.004, 0.018, -7.172], [3.121, 5.38, -7.165], [-1.543, 2.68, -7.145], [-4.678, 2.689, -7.141], [-3.112, 5.386, -7.125], [-4.673, 2.69, -5.244], [-3.109, 5.385, -5.235], [-1.544, 2.684, -5.247], [0.003, 5.373, -5.301], [0.004, 0.01, -5.263], [1.553, 2.687, -5.286], [3.112, 5.376, -5.256], [-6.217, 3.594, -4.679], [3.099, 3.586, -4.683], [-3.106, 3.581, -4.686], [-1.538, 6.275, -4.704], [-1.551, 0.892, -4.678], [0.006, 3.595, -4.702], [1.544, 6.266, -4.703], [-6.212, 3.586, -2.781], [3.106, 3.586, -2.781], [-3.106, 3.586, -2.781], [-1.553, 6.276, -2.781], [-1.553, 0.897, -2.781], [0.0, 3.586, -2.781], [1.553, 6.276, -2.781], [-4.659, 2.69, -2.193], [-3.106, 5.38, -2.193], [-1.553, 2.69, -2.193], [0.0, 5.38, -2.193], [0.0, 0.0, -2.193], [1.553, 2.69, -2.193], [3.106, 5.38, -2.193], [-4.659, 2.69, -0.294], [-3.106, 5.38, -0.294], [-1.553, 2.69, -0.294], [0.0, 5.38, -0.294], [0.0, 0.0, -0.294], [1.553, 2.69, -0.294], [3.106, 5.38, -0.294], [-6.212, 3.586, 0.294], [3.106, 3.586, 0.294], [-3.106, 3.586, 0.294], [-1.553, 6.276, 0.294], [-1.553, 0.897, 0.294], [0.0, 3.586, 0.294], [1.553, 6.276, 0.294], [-6.212, 3.586, 2.193], [3.106, 3.586, 2.193], [-3.106, 3.586, 2.193], [-1.553, 6.276, 2.193], [-1.553, 0.897, 2.193], [0.0, 3.586, 2.193], [1.553, 6.276, 2.193], [-4.659, 2.69, 2.781], [-3.106, 5.38, 2.781], [-1.553, 2.69, 2.781], [0.0, 5.38, 2.781], [0.0, 0.0, 2.781], [1.553, 2.69, 2.781], [3.106, 5.38, 2.781], [-4.654, 2.689, 4.668], [-3.108, 5.376, 4.668], [-1.554, 2.694, 4.668], [0.002, 5.381, 4.669], [0.001, 0.0, 4.671], [1.553, 2.69, 4.669], [3.107, 5.379, 4.669], [-6.205, 3.585, 5.278], [3.106, 3.584, 5.287], [-3.106, 3.586, 5.298], [-1.557, 6.271, 5.278], [-1.555, 0.902, 5.278], [-0.002, 3.588, 5.287], [1.556, 6.277, 5.287], [-1.559, 6.266, 7.151], [-6.2, 3.586, 7.151], [-1.559, 0.908, 7.152], [-0.006, 3.597, 7.166], [1.565, 6.276, 7.166], [3.1, 3.577, 7.166], [-3.106, 3.586, 7.183], [0.0, 0.0, 7.726], [0.005, 5.397, 7.781], [1.536, 2.685, 7.782], [3.119, 5.367, 7.783], [-3.112, 5.376, 7.813], [-1.552, 2.696, 7.814], [-4.653, 2.686, 7.814], [-1.552, 8.068, 9.561], [0.016, 5.454, 9.648], [1.484, 2.666, 9.648], [3.164, 5.331, 9.651], [-3.129, 5.413, 9.691], [-4.674, 2.653, 9.693], [-1.51, 2.696, 9.694], [-1.559, 6.309, 10.34], [-6.236, 3.566, 10.344], [-1.521, 0.887, 10.345], [-0.011, 3.669, 10.373], [3.042, 3.536, 10.374], [1.629, 6.245, 10.377], [-3.106, 3.587, 10.474], [1.549, 4.473, 12.006], [-2.983, 1.688, 12.098], [-4.802, 4.428, 12.099], [-1.524, 4.662, 12.1], [0.014, 0.032, 12.214], [0.653, 2.282, 15.344], [-3.071, 3.602, 15.558], [3.922, 4.78, 15.337], [0.134, 6.391, 15.348], [-1.548, 1.71, 18.595], [-5.444, 3.199, 18.618], [1.531, 4.443, 18.472], [-2.244, 5.887, 18.609], [-4.011, 1.217, 21.581], [0.162, 0.138, 22.12], [-0.92, 3.963, 21.675], [3.19, 2.823, 21.731]]}, "structure_relaxed_in_r2scan": {"lattice_angstrom": [[6.212, 5.38, 0.0], [-7.765, 2.69, 0.0], [-3.827, -0.588, 38.266]], "species": ["Ca", "Ca", "Ca", "Ca", "Al", "Ca", "Al", "Al", "Al", "Al", "Al", "Al", "N", "N", "N", "N", "N", "N", "N", "Al", "Al", "Al", "Al", "Al", "Al", "Al", "N", "N", "N", "N", "N", "N", "N", "Al", "Al", "Al", "Al", "Al", "Al", "Al", "N", "N", "N", "N", "N", "N", "N", "Al", "Al", "Al", "Al", "Al", "Al", "Al", "N", "N", "N", "N", "N", "N", "N", "Al", "Al", "Al", "Al", "Al", "Al", "Al", "N", "N", "N", "N", "N", "N", "N", "Al", "Al", "Al", "Al", "Al", "Al", "Al", "N", "N", "N", "N", "N", "N", "N", "Al", "Al", "Al", "Al", "Al", "Al", "Al", "N", "N", "N", "N", "N", "N", "N", "Al", "Al", "Al", "Al", "Al", "Al", "Al", "N", "N", "N", "N", "N", "N", "N", "Al", "Al", "Al", "Al", "Al", "Al", "Al", "N", "N", "N", "N", "N", "N", "N", "Ca", "Ca", "Ca", "Ca", "Ca", "Ca", "Ca", "Ca", "Ca", "Ca", "Ca", "Ca", "Ca", "Ca", "Ca", "Ca", "Ca"], "cartesian_positions_angstrom": [[-6.29, 3.25, -13.551], [-0.587, 3.805, -13.566], [2.448, 6.333, -13.304], [-2.98, 6.538, -13.294], [-3.381, 3.722, -12.41], [1.643, 2.713, -10.841], [6.184, 5.391, -10.254], [-1.647, 2.726, -10.289], [3.18, 5.356, -10.242], [-4.654, 2.665, -10.249], [-0.011, 5.419, -10.086], [-3.089, 5.316, -10.187], [-0.144, 3.653, -9.735], [1.597, 6.245, -9.69], [-1.574, 6.292, -9.681], [-6.219, 3.427, -9.676], [-1.545, 0.955, -9.664], [3.267, 3.648, -9.616], [-3.153, 3.558, -9.554], [-0.007, 3.565, -7.838], [-6.214, 3.582, -7.816], [3.112, 3.587, -7.777], [-1.575, 6.293, -7.751], [-1.554, 0.911, -7.755], [1.574, 6.284, -7.751], [-3.112, 3.582, -7.692], [0.001, 5.379, -7.224], [1.546, 2.689, -7.202], [-0.007, 0.008, -7.168], [3.109, 5.387, -7.158], [-1.543, 2.692, -7.151], [-4.673, 2.685, -7.147], [-3.102, 5.382, -7.139], [-4.67, 2.69, -5.262], [-3.107, 5.384, -5.258], [-1.545, 2.69, -5.265], [0.0, 5.375, -5.293], [0.0, 0.006, -5.275], [1.549, 2.69, -5.297], [3.106, 5.381, -5.268], [-6.216, 3.594, -4.674], [3.101, 3.587, -4.676], [-3.107, 3.584, -4.674], [-1.546, 6.278, -4.68], [-1.553, 0.897, -4.67], [0.004, 3.591, -4.68], [1.548, 6.273, -4.678], [-6.212, 3.586, -2.781], [3.106, 3.586, -2.781], [-3.106, 3.586, -2.781], [-1.553, 6.276, -2.781], [-1.553, 0.897, -2.781], [0.0, 3.586, -2.781], [1.553, 6.276, -2.781], [-4.659, 2.69, -2.193], [-3.106, 5.38, -2.193], [-1.553, 2.69, -2.193], [0.0, 5.38, -2.193], [0.0, 0.0, -2.193], [1.553, 2.69, -2.193], [3.106, 5.38, -2.193], [-4.659, 2.69, -0.294], [-3.106, 5.38, -0.294], [-1.553, 2.69, -0.294], [0.0, 5.38, -0.294], [0.0, 0.0, -0.294], [1.553, 2.69, -0.294], [3.106, 5.38, -0.294], [-6.212, 3.586, 0.294], [3.106, 3.586, 0.294], [-3.106, 3.586, 0.294], [-1.553, 6.276, 0.294], [-1.553, 0.897, 0.294], [0.0, 3.586, 0.294], [1.553, 6.276, 0.294], [-6.212, 3.586, 2.193], [3.106, 3.586, 2.193], [-3.106, 3.586, 2.193], [-1.553, 6.276, 2.193], [-1.553, 0.897, 2.193], [0.0, 3.586, 2.193], [1.553, 6.276, 2.193], [-4.659, 2.69, 2.781], [-3.106, 5.38, 2.781], [-1.553, 2.69, 2.781], [0.0, 5.38, 2.781], [0.0, 0.0, 2.781], [1.553, 2.69, 2.781], [3.106, 5.38, 2.781], [-4.655, 2.689, 4.677], [-3.109, 5.377, 4.677], [-1.554, 2.694, 4.677], [0.0, 5.381, 4.679], [-0.0, 0.0, 4.681], [1.551, 2.69, 4.68], [3.107, 5.378, 4.679], [-6.206, 3.584, 5.269], [3.105, 3.583, 5.276], [-3.106, 3.587, 5.284], [-1.558, 6.272, 5.269], [-1.554, 0.903, 5.269], [-0.003, 3.589, 5.276], [1.556, 6.278, 5.276], [-1.561, 6.269, 7.165], [-6.202, 3.584, 7.165], [-1.556, 0.907, 7.165], [-0.007, 3.597, 7.176], [1.565, 6.277, 7.176], [3.1, 3.576, 7.176], [-3.106, 3.587, 7.187], [-0.0, 0.0, 7.715], [0.004, 5.398, 7.753], [1.535, 2.685, 7.753], [3.119, 5.368, 7.754], [-3.112, 5.375, 7.786], [-1.555, 2.698, 7.786], [-4.652, 2.688, 7.786], [-1.553, 8.07, 9.581], [0.014, 5.448, 9.651], [1.486, 2.668, 9.65], [3.158, 5.333, 9.651], [-3.13, 5.408, 9.696], [-4.672, 2.656, 9.695], [-1.517, 2.697, 9.695], [-1.56, 6.304, 10.294], [-6.231, 3.567, 10.294], [-1.526, 0.89, 10.295], [-0.009, 3.668, 10.308], [3.04, 3.538, 10.307], [1.628, 6.245, 10.31], [-3.106, 3.587, 10.413], [1.557, 4.485, 12.048], [-2.973, 1.692, 12.135], [-4.816, 4.419, 12.134], [-1.525, 4.654, 12.137], [-0.01, -0.006, 12.272], [0.668, 2.295, 15.26], [-3.109, 3.614, 15.49], [3.83, 4.729, 15.348], [0.167, 6.347, 15.332], [-1.586, 1.717, 18.584], [-5.383, 3.226, 18.567], [1.546, 4.447, 18.42], [-2.222, 5.918, 18.582], [-4.08, 1.17, 21.517], [0.191, 0.155, 21.972], [-0.984, 3.888, 21.621], [3.206, 2.834, 21.64]]}}], "notes_on_the_results": {"notes": ["in 2 of its 3 cells the two crystals have mixed, so the interface isn't abrupt: the barrier there is that of the mixed layer found, and not of the contact's own crystal and face, and the interface energy includes the heat of that reaction, as far as this thin cell and short search let it go"]}, "run_times": ["structure search with the learned potential PET-MAD, 3 runs (148 to 188 atoms): 407 to 546 s each on 16 vCPUs (Intel Xeon).", "r²SCAN relaxation in our DFT code, 3 runs (148 to 188 atoms): 234 to 1,265 s each on 16 vCPUs (AMD EPYC).", "r²SCAN single point in our DFT code (188 atoms): 304 s on 16 vCPUs (AMD EPYC).", "r²SCAN single point in our DFT code, 2 runs (148 to 164 atoms): 98 to 141 s each on 16 vCPUs (AMD EPYC)."]}